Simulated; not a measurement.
{"formula": "InBr2", "space_group": "Pnna", "property": "large polarons", "method": {"name": "r²SCAN+rVV10, by Fröhlich's model and Feynman's solution of it, from the band masses, the Born charges and the vibrations at Γ, with the response to a field in r²SCAN", "program": "dft", "known_error": "In our tests on six simple semiconductors and halides, the electrons' coupling lay within 20% of the value that follows from measurements in five (listed by Devreese, arXiv:cond-mat/0004497) and was half of it in CuCl (whose measured phonon we took from memory), and holes, edges of d or f bands and compounds of Pb, Bi or Po weren't tested."}, "notes": ["Spin–orbit coupling is left out. Where an edge is made of the levels of In or Br, other than s levels, it can change that carrier's mass severalfold, and the other values change with the mass.", "Masses are in electron masses, at the polar phonons' energy from each band edge, and α is the Fröhlich coupling. The model leaves out short-range forces, which can trap a carrier whatever its α.", "The remaining notes are on the crystal's structure and ground state.", "The gap of a halide in r²SCAN+rVV10 is typically 25 to 35% too narrow, by our tests."], "caution": "Some of these results are doubtful; see the notes after them.", "values": {"electron_frohlich_coupling": null, "electron_polaron_binding_meV": null, "electron_polaron_mass_m_e": null, "hole_frohlich_coupling": null, "hole_polaron_binding_meV": null, "hole_polaron_mass_m_e": null, "mean_longitudinal_polar_phonon_meV": null}, "structure": {"cell": {"a": 7.909, "b": 10.144, "c": 10.335}, "sites": [["In", "4c", 0.25, 0, 0.1809], ["In", "4d", 0.6742, 0.25, 0.25], ["Br", "8e", 0.0031, 0.5498, 0.8218], ["Br", "8e", 0.1528, 0.6919, 0.4556]], "relaxed_in": "r²SCAN+rVV10", "starting_structure": "a calculated one from the Materials Project"}, "ground_state": {"method": "r²SCAN+rVV10", "program": "dft", "energy_above_hull_meV_per_atom": 29, "magnetic_order": "none"}, "notes_on_the_results": {"notes": ["A polar vibration is so soft that the coupling depends on small errors in the forces. The lowest polar one lies at 27 cm⁻¹, and its kinetic energy is 74% Br and 26% In. Adding (2.5 meV)² to the square of each vibration's energy changes the coupling by more than our limit of 8%.", "ε∞ is 4.03 and ε₀ is 12.8, and 1/ε∞ − 1/ε₀, as a mean over directions, is 0.169. The longitudinal polar modes that screen most lie between 7 and 30 meV. One mean stands for them only roughly. Of all this, only ε∞ counts as a value.", "Electrons, at Γ: the conductivity mass is 0.67, and α uses ⟨√m⟩² = 0.68. Summed over the polar modes, α is 4.77, and with a mean phonon of 12 meV the length √(ħ/2mω) is 21.3 Å. The polaron is bound by 63.3 meV, and its mass is 2.4. None of these numbers for the electrons counts as a value, since they rest on that soft vibration.", "Holes, at Γ: the conductivity mass is 1.5, and α uses ⟨√m⟩² = 2.2. Summed over the polar modes, α is 8.58, and with a mean phonon of 12 meV the length √(ħ/2mω) is 11.9 Å. The polaron is bound by 133 meV, and its mass is 710. With the band's anisotropy, the coupling is taken to add to the polaron's mass as α = 13.48 would in a round band. By direction and band, the masses run from about 0.53 to 14 or more, so one mass stands for them only roughly. The polaron's binding and mass are unsure, since so strongly coupled a carrier may well trap itself and hop, which a large polaron's model doesn't describe. None of these numbers for the holes counts as a value, since they rest on that soft vibration."]}, "run_times": {"this_property": ["r²SCAN+rVV10 finite-difference Γ-point phonons with their ground state (24 atoms, 24 k-points): 3.2 min on 16 vCPUs (Intel Xeon).", "r²SCAN DFPT permittivity and Born charges with their ground state (24 atoms, 24 k-points, further k-points of its own for the field's response): 41 s on 16 vCPUs (Intel Xeon).", "r²SCAN+rVV10 single point with band energies (24 atoms, 3×3×3 k-mesh, bands at 56 k-points): 52 s on 16 vCPUs (Intel Xeon).", "Together these used 76 vCPU-minutes."]}}